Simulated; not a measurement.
{"formula": "Ta2PdSe4S2", "space_group": "C2/m", "property": "orbital make-up of the electronic states", "method": {"name": "r²SCAN+rVV10, with Löwdin's projections of the states", "program": "our DFT code", "known_error": "In our tests on 61 crystals, our DFT code and VASP agreed within 0.05 eV on a centre and 1 point on a share nine times in ten, but another choice of orbitals often changes a share by 10 to 60% of itself, and typically moves a centre by 0.1 eV, or by 0.3 for an early metal's d and 0.7 for a metal's p."}, "notes": ["Our DFT code projects the states on free atoms' orbitals, made orthogonal by Löwdin's method, and our own script averages over energy, so counts and shares are approximate.", "A shell's centre is the mean energy of the middle 80% of its filled states, over all its element's atoms, and its marks are the means around their 10% and 90% points. Its count includes its share of the bonds, so a formally empty shell has one too.", "Energies are from the Fermi level, and states are counted down to −12 eV, or −17 for Ta 5d, Se 4p and S 3p. A shell may have gaps between its marks, so its centre is a mean and needn't be a level. Weight in a distant band can pull a mark far out, and the centre too.", "Densities of states are of both spins, and are converged to about 5%, except beside narrow peaks and in dips. Those at the Fermi level are averaged over about 0.1 eV, so beside a steep edge they take in its tail.", "The rest of the states lies in shells that aren't named, such as most elements' outer s, or in no orbital, as between the atoms. Most metals' empty p shells aren't projected on, so their neighbours' counts and shares take in part of that weight.", "These states are calculated without spin–orbit coupling, which would split Se 4p and Ta 5d."], "caution": "The crystal's structure or ground state is in some doubt; see the notes after the results.", "values": {"filled_shells": {"Pd 4d": {"electrons_per_atom": 8.9, "centre_eV": -3.41, "lower_mark_eV": -5.5, "upper_mark_eV": -1.7}, "Ta 5d": {"electrons_per_atom": 3.7, "centre_eV": null, "lower_mark_eV": null, "upper_mark_eV": -1.3}, "Se 4p": {"electrons_per_atom": 4.3, "centre_eV": -3.21, "lower_mark_eV": -5.7, "upper_mark_eV": -1.1}, "S 3p": {"electrons_per_atom": 4.4, "centre_eV": -3.71, "lower_mark_eV": -5.9, "upper_mark_eV": -1.5}}, "states_at_the_fermi_level_per_eV_per_atom": 0.14, "mean_states_per_eV_per_atom_in_ranges_from_the_fermi_level": {"−1.5 to 0 eV": 0.43, "−0.3 to 0 eV": 0.084, "0 to 0.3 eV": 0.17, "0 to 1.5 eV": 0.3}, "shares_at_the_fermi_level_percent": {"Ta 5d": 62, "Se 4p": 16, "S 3p": 8, "Pd 4d": 4, "the rest": 11}, "states_at_the_fermi_level_per_eV_per_atom_of_its_element": {"Pd 4d": 0.05, "Ta 5d": 0.4, "Se 4p": 0.051, "S 3p": 0.05}}, "structure": {"cell": {"a": 12.446, "b": 3.345, "c": 10.578, "beta": 118.29}, "sites": [["Pd", "2a", 0, 0, 0], ["Ta", "4i", 0.3185, 0, 0.7104], ["Se", "4i", 0.2243, 0, 0.1302], ["Se", "4i", 0.3459, 0, 0.4678], ["S", "4i", 0.0167, 0, 0.2303]], "relaxed_in": "r²SCAN+rVV10", "starting_structure": "a calculated one from the Open Quantum Materials Database"}, "ground_state": {"method": "r²SCAN+rVV10", "program": "our DFT code", "energy_above_hull_meV_per_atom": 19, "magnetic_order": "none"}, "notes_on_the_results": {"notes": ["Part of Ta 5d lies far down, among the s bands, which pull its lower mark down to −10.1 eV, and can pull its centre too, which comes out at −3.71 eV, so neither is given as a value.", "Within 1.5 eV of the Fermi level the density of states, per eV and atom and averaged over about 0.1 eV, is highest (0.94) at the lower end of that range. Within 1.5 eV of the Fermi level it is lowest (0.076) at −0.15 eV.", "The remaining notes are on the crystal's structure and ground state.", "The crystal lies 19 meV per atom above another structure of this formula, one from OQMD in space group C2/m too but with its atoms arranged differently."]}, "run_times": {"this_property": ["Our DFT code, r²SCAN+rVV10 single point with density of states (9 atoms, 11×11×11 k-mesh, 21×21×21 k-mesh for the density of states): 4.4 min on 16 vCPUs (Intel Xeon)."]}}